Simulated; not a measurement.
{"formula": "NiRuS4", "space_group": "P2_1/c", "property": "a calculation that gave no result", "of": {"calculation": "magnetocrystalline anisotropy", "settings": {"functional": "r2SCAN", "self-consistent": false}}, "method": {"name": "magnetocrystalline anisotropy, for the crystal as relaxed in r²SCAN", "program": "dft"}, "notes": ["The remaining notes are on the crystal's structure and ground state.", "r²SCAN's large moments can open a gap in a chalcogenide or pnictide of Fe, Co or Ni that is really a metal, as FeSe is, though a real gap may also be over twice as wide.", "r²SCAN can choose the wrong magnetic order, or give one to a crystal that really has none."], "structure": {"cell": {"a": 5.663, "b": 5.66, "c": 5.662, "beta": 89.88}, "sites": [["Ni", "2a", 0, 0, 0], ["Ru", "2d", 0.5, 0, 0.5], ["S", "4e", 0.1103, 0.1055, 0.604], ["S", "4e", 0.396, 0.6114, 0.6122]], "relaxed_in": "r²SCAN", "starting_structure": "a calculated one from the Materials Project"}, "ground_state": {"method": "r²SCAN", "program": "dft", "energy_above_hull_meV_per_atom": 14, "magnetic_order": "antiferromagnetic"}, "notes_on_the_results": {"notes": ["The anisotropy is not settled, since the spins' response to spin–orbit coupling comes out unstable. An unstable response may be the method's fault, or the calculated collinear order may be no minimum."]}, "run_times": {"this_calculation": ["r²SCAN single point with force-theorem magnetic anisotropy, stopped by an error, 3 runs (24 atoms, 60 k-points, spin-polarised): 1.7 to 5.2 min each on 16 vCPUs (Intel Xeon), summing to 8.7 min."]}}